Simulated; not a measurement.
{"formula": "(C10H10N2)(C4O4)", "space_group": "P-1", "property": "effective masses", "method": {"name": "r²SCAN+rVV10 without spin–orbit coupling or phonons, as the bare bands' conductivity masses, averaged over each edge's carriers at 300 K", "program": "The DFT code and BoltzTraP2 26.3.1"}, "notes": ["A carrier's mass is the harmonic mean over directions.", "The distance to the next band is the least at one k-point, among the states within 0.1 eV of the edge.", "A density-of-states mass gives the effective density of states at 300 K, and can lie under the conductivity mass where a band isn't parabolic.", "Values are capped at 50 mₑ. A heavier mass is only rough, and the interpolation's noise can make it far too light.", "Coordinates of k are in the reciprocal axes of the conventional cell.", "The remaining notes are on the crystal's structure and ground state.", "In a crystal of molecules, the gap in r²SCAN+rVV10 was typically 35 to 45% narrower than by G₀W₀ in our tests."], "values": {"electron_mass_mₑ": 14, "electron_masses_by_direction_mₑ": {"along a": 5.3, "at 3° from the normal to the ab plane": "over 50", "at 10° from b": "over 50"}, "electron_density_of_states_mass_mₑ": 14, "effective_density_of_conduction_states_at_300_K_per_cm3": 1.3e+21, "conduction_bottom_at": "zone-boundary point k = (0, 0, 0.5)", "distance_to_the_next_conduction_band_eV": 1.27, "hole_mass_mₑ": 16, "hole_masses_by_direction_mₑ": {"at 6° from b": 7.1, "at 13° from [10−1]": 29, "at 27° from the normal to the bc plane": "over 50"}, "hole_density_of_states_mass_mₑ": 12, "effective_density_of_valence_states_at_300_K_per_cm3": 1.1e+21, "valence_top_at": "zone-boundary point k = (0, 0.5, −0.5)", "distance_to_the_next_valence_band_eV": 0.49}, "structure": {"cell": {"a": 3.7, "b": 8.577, "c": 9.749, "alpha": 113.36, "beta": 98.19, "gamma": 99.13}, "sites": [["C", "2i", 0.0225, 0.4294, 0.459], ["C", "2i", 0.0815, 0.2585, 0.3626], ["C", "2i", 0.3089, 0.7506, 0.2924], ["C", "2i", 0.3407, 0.8653, 0.1119], ["C", "2i", 0.3955, 0.5996, 0.1969], ["C", "2i", 0.428, 0.7178, 0.0117], ["C", "2i", 0.4566, 0.5806, 0.0532], ["H", "2i", 0.201, 0.9938, 0.3221], ["H", "2i", 0.2482, 0.7721, 0.4031], ["H", "2i", 0.3064, 0.9757, 0.0879], ["H", "2i", 0.4028, 0.4975, 0.2354], ["H", "2i", 0.47, 0.7125, 0.9026], ["O", "2i", 0.0697, 0.1504, 0.4218], ["O", "2i", 0.1389, 0.2323, 0.2333], ["N", "2i", 0.2845, 0.8785, 0.2483]], "relaxed_in": "r²SCAN+rVV10", "starting_structure": "a measured one from the Crystallography Open Database"}, "ground_state": {"method": "r²SCAN+rVV10", "program": "dft", "energy_above_hull_meV_per_atom": 284, "magnetic_order": "none"}, "notes_on_the_results": {"notes": ["The conduction band comes within 0.02 eV of its bottom at the zone-boundary point k = (0, 0.5, −0.5) too.", "Electrons, whose edge lies at the zone-boundary point k = (0, 0, 0.5): 5.27 mₑ along a, 71 at 3° from the normal to the ab plane and 160 at 10° from b, with a harmonic mean of 14.3. Their band comes within 0.02 eV of that edge at the zone-boundary point k = (0, 0.5, −0.5), where the gap counts as direct. Their density-of-states mass, with all bands and valleys, is 13.7 mₑ. At the edge's own wavevector, the next band lies 1.39 eV higher. Among the states within 0.1 eV of the edge, that vertical distance falls to about 1.27 eV.", "Holes, whose edge lies at the zone-boundary point k = (0, 0.5, −0.5): 7.11 mₑ at 6° from b, 28.6 at 13° from [10−1] and 76 at 27° from the normal to the bc plane, with a harmonic mean of 15.9. Their density-of-states mass, with all bands and valleys, is 12.2 mₑ. At the edge's own wavevector, the next band lies 0.50 eV lower. Among the states within 0.1 eV of the edge, that vertical distance falls to about 0.49 eV.", "The remaining notes are on the crystal's structure and ground state.", "Its volume ends 6% smaller than in the measured structure from which it began. The calculation leaves out thermal and zero-point expansion."], "on_the_method": {"known_error": "We have no test on crystals of molecules or on bands as narrow as its electrons' and holes', whose masses depend strongly on the functional, and whose real carriers often hop as small polarons."}}, "run_times": {"this_property": ["r²SCAN+rVV10 single point with band energies, 5 runs (30 atoms, 48 k-points): from 6 s (bands at 1 k-point) to 15 s (bands at 320 k-points) on 16 vCPUs (AMD EPYC), summing to 59 s.", "BoltzTraP2, band interpolation and Boltzmann transport (30 atoms, 2 bands, 371 irreducible k-points): 3 s on 4 vCPUs (AMD EPYC).", "Together these used 16 vCPU-minutes."]}}